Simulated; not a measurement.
{"step": "MoH2Cp2* → MoHCp2* + H*", "covered_by": "Si*, 26 in the cell, or 15.7 a nm²", "abbreviations": {"Cp": "cyclopentadienyl, C5H5"}, "face": "tetragonal MoSi₂(112)", "about": "Part of a network of reactions for the thermal atomic layer deposition of MoSi2 on itself. The slab was cut from the crystal at rev-vdW-DF2's lattice (a = 3.215, c = 7.867 Å), and is 8.3 Å thick, with its lowest 57% of atoms held and Si outermost. In rev-vdW-DF2 it had the lowest surface energy of 19 endings of 9 low-index faces that aren't polar, each in its smallest cell, at chemical potentials midway between those of the film's equilibria with its two neighbouring solids. In rev-vdW-DF2's tests of this slab with Cl, CO and an adatom, a finer k-mesh than the energies' moved an energy of adsorption by up to 0.02 eV (1.8%), a wider cell (where the site was the same) by 0.03 eV (2.3%), and more held layers by 0.09 eV (7.4%), where the percentages are of those energies' mean size. Its outer atoms shift off their symmetric places, in patterns that lie within 0.02 eV a cell of one another. The film is taken to be this form of the crystal, though it may grow in another, or be amorphous.", "method": "Plane-wave PAW DFT in our DFT code. rev-vdW-DF2 made the structures and vibrations, from starts that learned potentials proposed, and r²SCAN+rVV10, optB88-vdW and RPBE are single points on those structures. optB88-vdW is close kin to rev-vdW-DF2, so their agreement shows little. RPBE has no dispersion, so it binds large fragments too weakly, to the slab and to each other. A star marks what is adsorbed. Energies are electronic, with no zero-point energy unless they say so. PET-MAD ran with D3 dispersion. The slab is Mo32Si80, with its lowest 64 atoms held, in a cell of 1.65 nm² by 30 Å, with a dipole correction. Its k-mesh is 2×2 shifted for structures and 2×2 shifted for energies, which are extrapolated from a Gaussian smearing of 0.2 eV. Each energy had a search for lower electronic states. rev-vdW-DF2's also tested for a magnet, and the other methods have spin only where it found one. In a bond or a structure the slab's atoms are marked (s) and the layer's (l), and z is from the slab's highest atom under the layer alone. Atoms count as bonded within 1.22 times the sum of their covalent radii plus 0.1 Å, and hollows of different stacking aren't told apart. Wavenumbers are with the slab held still, so by the reduced mass the stretch of a bond to one of its atoms is too low, by up to about half where that atom is much the lighter. The layer is held still too, so the stretch of a heavy atom's bond to one of its light atoms can be several times too low. The layer serves as the surface. Its atoms stay near their places in the lowest arrangement found in which all touch the slab, and none of the slab's moves by over about 1.8 Å. Each energy is taken against that layer alone. Whatever the equation names is added to the whole layer. Whether such a layer would form, or last at a process's temperature, isn't tested here. Each reactant and product is at its lowest found, in a cell of its own with the whole layer.", "the_layer_alone_in_rev-vdW-DF2": {"copies_by_their_bonds": {"Si to 1 Si": 10, "Si to 1 Mo and 2 Si": 4, "Si to 1 Mo and 3 Si": 4, "Si to 1 Mo and 4 Si": 2, "Si to 2 Si": 2, "Si to 1 Mo and 1 Si": 2, "Si to 4 Si": 1, "Si to 3 Si": 1}, "contacts_of_bonding_length_between_copies": {"Si–Si": 41}, "it_rebuilds_the_face": "It moves atoms of the slab by up to about 1.4 Å."}, "search": "The learned potential PET-MAD began 18 scans and 40 guesses with the bonds half made, and refined the lowest. Another search began from a low pose of MoH2Cp2* that DFT had relaxed. DFT tried only the lowest few paths, and a lower one may exist. Moves between sites are taken to be faster than the step.", "known_errors": ["Against 15 barriers of small molecules on Ru, Rh, Ir and NiAl, derived from measurements (three are those of functionals that match molecular beams, one of them RPBE), the mean absolute error was 0.41 eV (46% of the mean size) in rev-vdW-DF2, 0.50 (55%) in r²SCAN+rVV10, 0.35 (39%) in optB88-vdW and 0.16 (18%) in RPBE. On average rev-vdW-DF2 put the 7 from the gas 0.56 eV (77%) too low, the 5 splittings on the surface 0.29 eV (31%) too low and the 3 recombinations 0.28 eV (22%) too high. In rev-vdW-DF2, 29 differences between them of over 0.2 eV (0.87 on average) were 58% off, and 86% had the right sign. So rev-vdW-DF2 missed our pass mark (0.2 eV and 25%, with differences under 50% off and 85% right in sign). RPBE met it. Trends between faces are barely tested. No measured case had a halogen, a precursor or a large ligand, or was on Mo or a silicide.", "In all 26 whole reactions that were checked against tabulated enthalpies (of metal halides, carbonyls and RuO₄), all four methods put the way from the gaseous precursor to the film too far uphill, by a mean 1.6 to 1.9 eV a molecule (47% to 57% of the mean size). Their spread doesn't show this error, and how it's shared among the steps is unknown.", "That check is of clean faces. Among spectators only two values were checked, water's binding among O on Ru and CO's barrier to burning among O on Rh (with 0.44 of a layer, against the measured 0.5), and the mean absolute error was 0.18 eV (20% of the mean size) in rev-vdW-DF2, 0.33 (37%) in r²SCAN+rVV10, 0.18 (21%) in optB88-vdW and 0.27 (30%) in RPBE. These are too few for a pass.", "A lower arrangement may exist. A fragment that is no step's reactant has seldom had such a start.", "Of 161 random states and tops on covered faces, a search twice as long from another seed found one lower by over 0.1 eV for 29 (18%), by 1.12 eV at most, and only a higher one for 25. It found one for 1 of the 2 that had none.", "In 14 random cases with no spin in the narrower cells, VASP's r²SCAN+rVV10 gave the saddles' heights over their two ends within 0.008 eV of this program's on average (1.0% of their mean size), and 0.04 eV at worst."], "outcome": "The top is a saddle that was converged on DFT's forces, with a negative curvature along its mode. DFT relaxations from its two sides gave the structures before and after it. Those could stop at 0.05 eV/Å, so either may be a shelf and no true minimum.", "top_above_the_reactants_eV": {"covered": {"rev-vdW-DF2": 0.52, "r²SCAN+rVV10": 0.56, "optB88-vdW": 0.53, "RPBE": 0.59, "range": "0.07 eV, 13% of their mean size (0.04 eV without RPBE)"}}, "top_above_the_free_molecule_eV": {"covered": {"r²SCAN+rVV10": -1.5, "optB88-vdW": -1.88, "RPBE": -0.03, "signs": "too near zero to tell"}, "clean": {"rev-vdW-DF2": -0.97, "r²SCAN+rVV10": -1.05, "optB88-vdW": -0.99, "RPBE": 0.45}}, "rise_of_the_top_from_the_clean_face_eV": {"r²SCAN+rVV10": -0.44, "optB88-vdW": -0.89, "RPBE": -0.49, "signs": "agree"}, "rates": {"about": "By transition-state theory, at kT/h over the highest in free energy of the top and the two sides, with no tunnelling, diffusion or count of equivalent paths. Where two fragments meet, a constant is per site, and is to be multiplied by both coverages. The adsorbate's atoms vibrate harmonically on a rigid slab, with imaginary modes and those under 50 cm⁻¹ raised to that, which understates the entropy of what is loosely bound. They leave out the layer's own vibrations and the entropy of its arrangements. The products apart have no energy here, so no rise to them is counted.", "°C": [200, 300, 400], "forward": {"rev-vdW-DF2_zero_point_change_to_the_top_eV": -0.1, "rev-vdW-DF2_prefactor_over_the_top_at_300_°C_per_s": "4.2e+12", "log10_rate_constant_per_s": {"rev-vdW-DF2": [8.1, 8.9, 9.5], "r²SCAN+rVV10": [7.6, 8.6, 9.2], "optB88-vdW": [7.9, 8.8, 9.4], "RPBE": [7.3, 8.3, 9.0], "range": [0.8, 0.6, 0.5], "range_without_RPBE": [0.5, 0.3, 0.3]}}}, "in_rev-vdW-DF2": {"apart": {"MoH2Cp2*": "Mo to 1 Si"}, "along_the_path": {"before": {"eV_against_the_top_on_the_structures_mesh": -0.51, "parting_Mo1–H22_Å": 1.68, "bonded": "Mo to 1 Si"}, "top": {"eV_against_the_top_on_the_structures_mesh": 0.0, "parting_Mo1–H22_Å": 2.22, "bonded": "Mo to 1 Si; H to 2 Si"}, "after": {"eV_against_the_top_on_the_structures_mesh": -0.4, "parting_Mo1–H22_Å": 3.24, "bonded": "Mo to 1 Si; H to 2 Si"}}, "at_the_top": {"bonds_to_the_slab_Å": {"Mo1–Si(l)": [2.58], "H22–Si(l)": [1.73, 1.88]}, "own_bonds_Å": {"Mo1–C2": 2.28, "Mo1–C4": 2.33, "C2–C4": 1.42, "Mo1–C6": 2.34, "C4–C6": 1.43, "Mo1–C8": 2.31, "C6–C8": 1.42, "Mo1–C10": 2.27, "C2–C10": 1.44, "C8–C10": 1.43, "Mo1–C12": 2.35, "Mo1–C14": 2.35, "C12–C14": 1.43, "Mo1–C16": 2.3, "C14–C16": 1.42, "Mo1–C18": 2.28, "C16–C18": 1.44, "Mo1–C20": 2.32, "C12–C20": 1.43, "C18–C20": 1.43, "Mo1–H23": 1.7}, "bader_charge_e": -0.03, "bader_charges_e": {"Mo1": 1.15, "C2": -0.13, "C4": -0.1, "C6": -0.14, "C8": -0.13, "C10": -0.14, "C12": -0.13, "C14": -0.1, "C16": -0.13, "C18": -0.14, "C20": -0.13}, "work_function_eV": {"the_layer_alone": 4.7, "with_it": 3.53}, "wavenumbers_cm-1": "792i 41 44 49 76 80 97 109 158 191 303 339 353 366 399 402 576 582 591 592 603 752 761 791 803 807 812 816 820 827 829 843 853 886 895 908 923 981 984 995 1001 1036 1042 1044 1050 1102 1105 1106 1236 1238 1341 1352 1354 1360 1395 1399 1410 1414 1849 3085 3116 3130 3135 3136 3141 3145 3147 3155 3160"}}, "doubts": ["Some of these results are doubtful; see the notes after them."], "notes_on_the_results": {"doubts": ["MoH2Cp2* moves distant atoms of the slab or the layer by up to 1.55 Å, so its energy may include a change of the face itself.", "In rev-vdW-DF2 1 of 4 starts of MoH2Cp2* didn't stay as they were. The lowest of those became MoHCp2* + H*, 0.28 eV above the given state, which may be short-lived.", "The top moves distant atoms of the slab or the layer by up to 1.44 Å, so its energy may include a change of the face itself.", "The layer itself may not last. In rev-vdW-DF2 a structure of it in which a copy rose out of contact with the slab lay 0.45 eV lower, and was set aside."]}, "run_times": ["a search for a fragment's layers with the learned potential PET-MAD (151 atoms): 5,990 s on 16 vCPUs (AMD EPYC).", "anneals by molecular dynamics, and relaxations with a learned potential, and not DFT, 2 runs (138 to 140 atoms): 32 to 97 s each on one shared H100.", "relaxations with a learned potential, and not DFT, 2 runs (138 to 140 atoms): 2 s each on one shared H100.", "rev-vdW-DF2 relaxation of a slab in our DFT code, 12 runs (138 to 140 atoms): 125 to 1,508 s each on 16 vCPUs (AMD EPYC, Intel Xeon).", "rev-vdW-DF2 single point on a slab in our DFT code, with a search for lower electronic states, 4 runs (138 to 161 atoms): 54 to 239 s each on 16 vCPUs (AMD EPYC, Intel Xeon).", "a search for a fragment's poses with the learned potential PET-MAD (161 atoms): 2,382 s on 16 vCPUs (Intel Xeon).", "a search for a step's saddles with the learned potential PET-MAD, 2 runs (161 atoms): 3,870 to 6,515 s each on 16 vCPUs (Intel Xeon).", "rev-vdW-DF2 search for a saddle and its ends in our DFT code, with the learned potential PET-MAD choosing the steps, 2 runs (161 atoms): 2,254 to 5,252 s each on 16 vCPUs (AMD EPYC, Intel Xeon).", "r²SCAN+rVV10 single point on a slab in our DFT code, with a search for lower electronic states, 2 runs (138 to 161 atoms): 135 to 484 s each on 16 vCPUs (AMD EPYC, Intel Xeon).", "optB88-vdW single point on a slab in our DFT code, with a search for lower electronic states, 2 runs (138 to 161 atoms): 101 to 194 s each on 16 vCPUs (AMD EPYC, Intel Xeon).", "RPBE single point on a slab in our DFT code, with a search for lower electronic states, 2 runs (138 to 161 atoms): 82 to 141 s each on 16 vCPUs (Intel Xeon).", "rev-vdW-DF2 force constants of an adsorbate by finite differences in our DFT code, 4 runs (161 atoms): 1,092 to 3,237 s each on 16 vCPUs (Intel Xeon)."]}